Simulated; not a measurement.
{"formula": "InAl3P4", "space_group": "P-43m", "property": "point defect", "of": {"defect": "In on Al's site"}, "method": {"name": "DD-RSH-CAM supercell at one k-point, with the atoms relaxed from where r²SCAN left them after a search in PBEsol, and corrected for its size, with r²SCAN's changes of energy in a larger supercell of 96 atoms", "program": "VASP 6.6.1, with our DFT code for the band gap and the permittivities, and pydefect 0.10.1 for the correction", "known_error": "This sort of defect wasn't checked systematically, but donors' levels deeper than 0.1 eV were 0.4 eV from measured ones on average, and anion vacancies' 0.2 eV; those tests had no larger supercell and no relaxation in the hybrid."}, "notes": ["An electron that might trap itself beside it wasn't sought. Only the nearest neighbours are listed, so longer bonds may be left out.", "The remaining notes are on the crystal's structure and ground state.", "The gap in r²SCAN is typically 20 to 30% too narrow, by our tests."], "structure": {"cell": {"a": 5.58}, "sites": [["In", "1a", 0, 0, 0], ["Al", "3c", 0, 0.5, 0.5], ["P", "4e", 0.261, 0.261, 0.261]], "relaxed_in": "r²SCAN", "starting_structure": "an ordered model of a disordered alloy, made by putting other elements into a structure from the Materials Project or the Crystallography Open Database and relaxing it with the learned potential PET-OMat"}, "values": {"host_band_gap_eV": 2.56, "stable_charges": [0], "transition_levels": []}, "ground_state": {"method": "r²SCAN", "program": "our DFT code", "energy_above_hull_meV_per_atom": 12, "magnetic_order": "none"}, "notes_on_the_results": {"notes": ["Charges from +2 to −2 were calculated, in a supercell of 48 atoms whose images lie 9.7 Å apart. There, at one mean-value k-point, away from Γ, VASP relaxed 14 defect structures with PBEsol, and then, with r²SCAN, the best at each charge that the defect held. A relaxation stops, often at its first step in the second functional, once it is predicted to gain under 4 meV more in the first or 8 meV in the second, and that gain is counted. One that runs out of steps may have up to 50 meV left. The size correction (after Kumagai and Oba) uses a static permittivity of 10.2.", "VASP then relaxed the perfect cell and two of the defect's structures in DD-RSH-CAM, on the same lattice. The perfect cell's atoms hardly moved. The valence-band top is the perfect cell's highest level, moved by r²SCAN's step from its k-point to the true top, and the gap of 2.6 eV is DD-RSH-CAM's by our DFT code. DD-RSH-CAM's share of exact exchange falls from 100% at short range to 13% at long range, which is the inverse of the crystal's electronic permittivity, and is half way between at 0.4 Å.", "With r²SCAN, VASP also relaxed the states that are stable or nearly so in a larger supercell, of 96 atoms whose images lie 13.7 Å apart, and corrected them likewise. That changed their energies by +0.01 eV at 0. DD-RSH-CAM wasn't run in that cell, and its energies at those charges are given the same changes.", "The defect is neutral at every Fermi level, with no level found in the gap. No positive state was found to be stable in the gap. No negative state was found to be stable in the gap.", "Counting from the valence-band top, the study from r²SCAN's energies, in HSE06's gap of 2.4 eV, has no level in the gap.", "At a charge of 0, it has 4 P at 2.53 Å, where Al had 4 P at 2.38 Å.", "The defect's own relaxation in DD-RSH-CAM gained 0.02 eV at +2 and 0.00 eV at 0."]}, "run_times": {"this_property": ["Our DFT code, r²SCAN DFPT permittivity and Born charges with their ground state (8 atoms, 5×5×5 k-mesh, 5×5×5 k-mesh for the density and further k-points of its own for the field's response): 13 s on 4 vCPUs (AMD EPYC).", "Our DFT code, RPA@r²SCAN dielectric matrix at one q-point with its ground state (8 atoms, 4 k-points, 725 empty bands, 150 eV screening cutoff): 9 s on 16 vCPUs (AMD EPYC).", "Our DFT code, DD-RSH-CAM single point (8 atoms, 54 k-points): 12 s on 16 vCPUs (AMD EPYC).", "Our DFT code, r²SCAN single point (8 atoms, 54 k-points): 6 s on 4 vCPUs (AMD EPYC).", "Our DFT code, HSE06 single point (8 atoms, 54 k-points): 10 s on 16 vCPUs (AMD EPYC).", "Our DFT code, r²SCAN single point with band energies (8 atoms, 108 k-points, bands at 4 k-points): 5 s on 4 vCPUs (AMD EPYC).", "Our DFT code, r²SCAN DFPT Γ-point phonons, permittivity and Born charges with their ground state (8 atoms, 5×5×5 k-mesh, 5×5×5 k-mesh for the density and further k-points of its own for the field's response): 13 s on 16 vCPUs (AMD EPYC).", "pydefect, finite-size charge corrections, 16 runs: 2 to 3 s each on 4 vCPUs, summing to 37 s.", "Its runs, timed or not, include those on the perfect crystal, and the semilocal search for the defect's structures."]}}